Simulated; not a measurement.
{"series": "Loss of X from CX2 as a radical, in the gas", "what_changes": "the ligand X", "about": "These values are gathered from the members' own records, and the series may have further members that aren't given here. A pair of members is compared in the methods that have both. The methods disagree on it if two put it in opposite orders, each by more than any stated margin, and it's otherwise too close to tell if one is within that margin. Signs are counted likewise. A percentage is null where the mean size is within the margin. Agreement between methods doesn't show that they're right.", "quantities": [{"quantity": "the reaction's enthalpy at 298 K, in kJ/mol", "methods_and_checks": ["Single points, in Gaussian bases, on PBE0-D3(BJ) structures, with shared vibrational and spin–orbit terms. CCSD(T) is in a triple-zeta basis, with MP2's correction to quadruple zeta. A member may never have been made. The check that follows covers only the members that are marked as within it. On 36 measured main-group bond enthalpies (nearly all to H, halogens or alkyls, and none of them to Ga or In), ωB97M-V is off by a mean of 10 kJ/mol (3.1%), and passes the marks that were set beforehand."], "members": [{"member": "CH2 (X = H)", "note": "It's within the check. The DFT code warned of CH in r²SCAN-D4 (unstable start), so that method's value is less sure.", "ωB97M-V": 421.7, "PBE0-D3(BJ)": 440.2, "r²SCAN-D4": 453.2, "ωB97M(2)": 427.5, "CCSD(T)": 417.8}, {"member": "CF2 (X = F)", "note": "It's within the check.", "ωB97M-V": 522.0, "PBE0-D3(BJ)": 509.7, "r²SCAN-D4": 513.2, "ωB97M(2)": 516.3, "CCSD(T)": 511.8}, {"member": "CCl2 (X = Cl)", "note": "It's within the check.", "ωB97M-V": 328.2, "PBE0-D3(BJ)": 328.2, "r²SCAN-D4": 328.6, "ωB97M(2)": 323.3, "CCSD(T)": 316.7}, {"member": "CBr2 (X = Br)", "note": "It's within the check. The DFT code warned of CBr2 in r²SCAN-D4 (unstable start), so that method's value is less sure.", "ωB97M-V": 254.2, "PBE0-D3(BJ)": 265.5, "r²SCAN-D4": 268.7, "ωB97M(2)": 261.9, "CCSD(T)": 258.2}, {"member": "CI2 (X = I)", "note": "It's within the check. The DFT code warned of CI2 in r²SCAN-D4 (unstable start), so that method's value is less sure.", "ωB97M-V": 184.0, "PBE0-D3(BJ)": 202.5, "r²SCAN-D4": 202.8, "ωB97M(2)": 197.8, "CCSD(T)": 195.5}], "agreement": {"margin": 4.0, "all methods": {"on_each_member's_sign": {"agree": 5, "disagree": 0}, "on_each_pair's_order": {"agree": 10, "disagree": 0}}, "PBE0-D3(BJ) against ωB97M-V": {"on_each_member's_sign": {"agree": 5, "disagree": 0}, "on_each_pair's_order": {"agree": 10, "disagree": 0}, "mean_difference": 7.2, "mean_absolute_difference_as_percent_of_the_mean_size": 3.5, "mean_absolute_difference_in_changes_between_members_as_percent_of_their_mean_size": 9.5}, "r²SCAN-D4 against ωB97M-V": {"on_each_member's_sign": {"agree": 5, "disagree": 0}, "on_each_pair's_order": {"agree": 10, "disagree": 0}, "mean_difference": 11.3, "mean_absolute_difference_as_percent_of_the_mean_size": 4.3, "mean_absolute_difference_in_changes_between_members_as_percent_of_their_mean_size": 11.7}, "ωB97M(2) against ωB97M-V": {"on_each_member's_sign": {"agree": 5, "disagree": 0}, "on_each_pair's_order": {"agree": 10, "disagree": 0}, "mean_difference": 3.34, "mean_absolute_difference_as_percent_of_the_mean_size": 2.2, "mean_absolute_difference_in_changes_between_members_as_percent_of_their_mean_size": 6.1}, "CCSD(T) against ωB97M-V": {"on_each_member's_sign": {"agree": 5, "disagree": 0}, "on_each_pair's_order": {"agree": 10, "disagree": 0}, "mean_difference": -2.02, "mean_absolute_difference_as_percent_of_the_mean_size": 2.4, "mean_absolute_difference_in_changes_between_members_as_percent_of_their_mean_size": 7.1}}}, {"quantity": "the length of the bond that breaks, in Å", "methods_and_checks": ["Relaxed in PBE0-D3(BJ), in the DFT code. On 33 measured gas-phase bond lengths, PBE0-D3(BJ) is off by a mean of 0.009 Å (0.5%), and passes the marks that were set beforehand."], "members": [{"member": "CH2 (X = H)", "PBE0-D3(BJ)": 1.078}, {"member": "CF2 (X = F)", "PBE0-D3(BJ)": 1.296}, {"member": "CCl2 (X = Cl)", "PBE0-D3(BJ)": 1.708}, {"member": "CBr2 (X = Br)", "PBE0-D3(BJ)": 1.875}, {"member": "CI2 (X = I)", "PBE0-D3(BJ)": 2.073}]}]}